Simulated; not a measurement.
{"formula": "Hf2IrCu", "space_group": "P4/mmm", "property": "optical response and colour of a metal", "method": {"name": "r²SCAN", "program": "dft", "known_error": "In our tests on 21 metals, its reflectance near 633 nm missed the measured one by 4 percentage points in the median, but by 19 to 28 in copper, TiN and AuAl₂, and in an earlier test by 38 in VN."}, "notes": ["The spectrum is that of independent particles, without local fields or spin–orbit coupling. The free electrons' damping isn't calculated, but taken as 0.1 eV. The transitions between bands are smeared by 0.1 eV, and their lifetimes, which would smooth peaks and dips, are left out.", "A reflectance is a flat surface's at normal incidence, and the colour is that of its mirror reflection in daylight. They and ε are means over polarisations. The film is free-standing and has that mean ε, and the sunlight is AM1.5G. The sphere is far smaller than the wavelength, and a value for a range is a mean over photon energy.", "r²SCAN puts the filled d bands of Cu too high, so any transitions from them begin too low, in a true metal by some tenths of an eV.", "The lowest plasmon is taken as the first energy at which ε₁ rises through zero with an ε₂ under 2, or under 5 if that zero is sharp. The strongest peak of energy loss can lie far higher. Over 8 eV ε₁ often grazes zero, so the plasmon can be many eV wide, and another zero could have counted. Its energy hasn't been tested against measurement."], "values": {"unscreened_plasma_energy_of_free_electrons_eV": 4.25, "least_unscreened_plasma_energy_over_polarisations_eV": 3.98, "polarisation_of_plasmon_and_onset": "along c", "lowest_plasmon_eV": 15.77, "interband_onset_eV": null, "reflectance_percent": {"450 nm": 41, "550 nm": 52, "633 nm": 54, "650 nm": 55}, "permittivity_at_633_nm": {"ε1": -1.4, "ε2": 19}, "interband_ε2": {"0.5 eV": 35, "0.75 eV": 34, "1 eV": 33, "1.25 eV": 35, "1.5 eV": 28, "2 eV": 18, "3 eV": 10, "5 eV": 14}, "plasmonic_quality_−ε1/ε2_at_633_nm": 0.07, "colour_CIELAB": {"L*": 77, "a*": -2, "b*": 11, "C*": 12}, "sunlight_absorbed_by_an_opaque_piece_percent": 44, "daylight_through_a_10_nm_film_percent": 28, "width_of_hyperbolic_range_eV": 0.0, "absorption_of_a_small_sphere_in_water_um2_per_um3": {"400 to 700 nm": 18, "700 to 1350 nm": 5.0}, "mean_interband_ε2_from_800_to_2500_nm": 33}, "structure": {"cell": {"a": 4.687, "c": 3.11}, "sites": [["Hf", "2e", 0, 0.5, 0.5], ["Ir", "1a", 0, 0, 0], ["Cu", "1c", 0.5, 0.5, 0]], "relaxed_in": "r²SCAN", "starting_structure": "a calculated one from the Alexandria database"}, "ground_state": {"method": "r²SCAN", "program": "dft", "energy_above_hull_meV_per_atom": 62, "magnetic_order": "none"}, "notes_on_the_results": {"notes": ["The free electrons' plasma energy is 4.25 eV (4.0 across c and 4.7 along c). The plasmon is given for light polarised along c, where the crystal conducts best. That polarisation's ε₁ first rises through zero at 1.29 eV, but with an ε₂ of 19 that is too damped to count as a plasmon. The lowest zero that is sharp, or has little loss, is the plasmon at 15.77 eV.", "Up to 8 eV, the mean ε₂ of the transitions between bands has a local peak of 14 at 5.0 eV. For light polarised along c, the ε₂ of the transitions between bands is already over 1 at 0.3 eV, the lowest energy that is looked at, so no onset is given. A clear window, in which it stays under 1 just above the plasmon, is looked for only where the plasmon lies under 5 eV.", "At 633 nm, by axis, ε is −3.9 + 18i across c and 3.7 + 19i along c. Depending on the polarisation, it reflects 57% across c and 50% along c, a contrast of 7 points.", "The absorption of a small sphere of it in water has no strong, clear peak between 0.5 and 5 eV. The sphere's plasmon needs ε₁ near −3.5 and a small ε₂.", "From 1.30 eV to 2.69 eV, ε₁ is negative for one polarisation and positive for another, and that is the widest of several such stretches. But to count as hyperbolic it has to be larger in size than ε₂ in both, and no such range is 0.05 eV wide. Within that stretch it comes nearest at 1.60 eV, where ε is −8.5 + 28i across c and 5.7 + 20i along c.", "The remaining notes are on the crystal's structure and ground state.", "The crystal lies 62 meV per atom above another structure of this formula, one built by analogy with a form of Hf₂IrGa, in space group P2_1/m."]}, "run_times": {"this_property": ["r²SCAN single point with independent-particle optics (4 atoms, 882 k-points, 441-point k-mesh for the optics, 82 bands, k·p interpolation between the k-points): 66 s on 4 vCPUs (Intel Xeon)."]}}